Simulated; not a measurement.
{"formula": "Na3AuO3", "space_group": "P4_2/mnm", "property": "electric field gradients and quadrupole couplings", "method": {"name": "r²SCAN", "program": "dft", "known_error": "These runs use's own PAW data, which differ from the ground state's."}, "notes": ["The gradients are for atoms at rest. Vzz is the tensor's principal value of largest size. A coupling is the size of eQVzz/h, for the isotope's tabulated quadrupole moment Q (Stone, IAEA, INDC(NDS)-0833, 2021). A site's number counts its element's sites in the structure's order.", "Spin–orbit coupling is left out, which can move the gradients at and beside Au. In our tests it moved some heavy elements' by next to nothing, and Bi's in Bi₂Se₃ by over half.", "The remaining notes are on the crystal's structure and ground state.", "In our tests on compounds of Rh, Ir, Pd, Pt or Au with oxygen or a halogen, the gap in r²SCAN was typically 30 to 50% narrower than HSE06's, which may itself be too wide."], "caution": "Some of these results are doubtful; see the notes after them.", "values": {"sites": {"Na1": {"Vzz_1e21_V_per_m2": -1.06, "asymmetry": 0.98, "isotope": "23Na", "quadrupole_coupling_size_MHz": 2.66, "highest_NQR_line_MHz": 1.53}, "Na2": {"Vzz_1e21_V_per_m2": 2.12, "asymmetry": 0.97, "isotope": "23Na", "quadrupole_coupling_size_MHz": 5.34, "highest_NQR_line_MHz": 3.06}, "Au": {"Vzz_1e21_V_per_m2": 21.7, "asymmetry": 0.29, "Vzz_axis": "along c", "isotope": "197Au", "quadrupole_coupling_size_MHz": 287, "highest_NQR_line_MHz": 146}, "O1": {"Vzz_1e21_V_per_m2": -11.7, "asymmetry": 0.48, "isotope": "17O", "quadrupole_coupling_size_MHz": 7.25, "highest_NQR_line_MHz": 2.09}, "O2": {"Vzz_1e21_V_per_m2": 16.9, "asymmetry": 0.18, "isotope": "17O", "quadrupole_coupling_size_MHz": 10.4, "highest_NQR_line_MHz": 3.11}}}, "structure": {"cell": {"a": 9.342, "c": 4.524}, "sites": [["Na", "4f", 0.1446, 0.1446, 0], ["Na", "8i", 0.1238, 0.6214, 0], ["Au", "4f", 0.3828, 0.3828, 0], ["O", "4g", 0.3969, 0.6031, 0], ["O", "8i", 0.17, 0.3845, 0]], "relaxed_in": "r²SCAN", "starting_structure": "a calculated one from the Materials Project"}, "ground_state": {"method": "r²SCAN", "program": "dft", "energy_above_hull_meV_per_atom": 0, "magnetic_order": "none"}, "notes_on_the_results": {"notes": ["By Löwdin's projections in the DFT code, Au's d orbitals hold 9.04 electrons, and dxy + dx²−y² − (dxz + dyz)/2 − dz² is −0.62, with z along the axis of Vzz. These counts move charge from anions to cations, so they compare only between sites with like neighbours, and to about 0.03 electron. A positive imbalance makes Vzz more positive, but uneven p orbitals, which aren't counted, often outweigh it.", "The gradient at Au is less sure than the known error says. Those of linear gold(I) were 11 to 38% too small, and those of square-planar gold(III) up to 1.9 mm/s off, most of all where the measured one is near zero.", "Where the asymmetry is near 1, Vzz's sign and axis say little."]}, "run_times": {"this_property": ["r²SCAN single point with electric field gradients (28 atoms, 90 k-points): 58 s on 4 vCPUs (Intel Xeon).", "r²SCAN single point (28 atoms, 90 k-points): 23 s on 4 vCPUs (Intel Xeon).", "Together these used 5.4 vCPU-minutes."]}}